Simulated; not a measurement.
{"formula": "AgGaSe2", "space_group": "I-42d", "property": "Bader charges", "method": {"name": "r²SCAN+rVV10, with Bader's analysis of the density", "program": "our DFT code", "known_error": "In our tests on over 100 crystals, our DFT code's and VASP's mean charges of an element differed by 0.01 e in the median, and by about 0.3 e at most, in perchlorates, where our DFT code's match a calculation with all the electrons."}, "notes": ["A Bader charge is not an oxidation state: in a salt it's usually smaller, and in an alloy it also counts how the atoms share the space.", "Our own script averages the atoms' charges, and gives any maximum of the density on a bond between two like atoms of a non-metal or metalloid to those atoms.", "The remaining notes are on the crystal's structure and ground state.", "r²SCAN+rVV10 puts Cu's and Ag's filled d levels too high, so such a compound's gap is typically 0.6 to 1.1 eV too narrow, and can close."], "structure": {"cell": {"a": 5.989, "c": 10.916}, "sites": [["Ag", "4a", 0, 0, 0], ["Ga", "4b", 0, 0, 0.5], ["Se", "8d", 0.2813, 0.25, 0.125]], "relaxed_in": "r²SCAN+rVV10", "starting_structure": "a calculated one from the Open Quantum Materials Database"}, "values": {"mean_charges_e": {"Ag": 0.34, "Ga": 1.09, "Se": -0.71}, "mean_basin_volumes_Å3": {"Ag": 23.1, "Ga": 14.6, "Se": 30.1}}, "ground_state": {"method": "r²SCAN+rVV10", "program": "our DFT code", "energy_above_hull_meV_per_atom": 0, "magnetic_order": "none"}, "notes_on_the_results": {"notes": ["The remaining notes are on the crystal's structure and ground state.", "The crystal's relaxation began in space group Cc with 8 atoms in the primitive cell, and ended within 0.03 Å of the higher symmetry of space group I-42d.", "An estimate puts this formula's other structure higher. It rests on a stored DFT result in our DFT code's r²SCAN+rVV10."]}, "run_times": {"this_property": ["Our DFT code, r²SCAN+rVV10 single point with Bader charges (8 atoms, 200 k-points): 47 s on 4 vCPUs (AMD EPYC)."]}}